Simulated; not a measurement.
{"formula": "Ca2MgAl", "space_group": "P4/mmm", "property": "orbital make-up of the electronic states", "method": {"name": "r²SCAN, with Löwdin's projections of the states", "program": "our DFT code", "known_error": "In our tests on 61 crystals, our DFT code and VASP agreed within 0.05 eV on a centre and 1 point on a share nine times in ten, but another choice of orbitals often changes a share by 10 to 60% of itself, and typically moves a centre by 0.1 eV, or by 0.3 for an early metal's d and 0.7 for a metal's p."}, "notes": ["Our DFT code projects the states on free atoms' orbitals, made orthogonal by Löwdin's method, and our own script averages over energy, so counts and shares are approximate.", "A shell's centre is the mean energy of the middle 80% of its filled states, over all its element's atoms, and its marks are the means around their 10% and 90% points. Its count includes its share of the bonds, so a formally empty shell has one too.", "Energies are from the Fermi level, and states are counted down to −17 eV. A shell may have gaps between its marks, so its centre is a mean and needn't be a level. Weight in a distant band can pull a mark far out, and the centre too.", "Densities of states are of both spins, and are converged to about 5%, except beside narrow peaks and in dips. Those at the Fermi level are averaged over about 0.1 eV, so beside a steep edge they take in its tail.", "The rest of the states lies in shells that aren't named, such as most elements' outer s, or in no orbital, as between the atoms. Most metals' empty p shells aren't projected on, so their neighbours' counts and shares take in part of that weight.", "The empty d shell of Ca is projected on for the shares, and not for the counts.", "The d shell of Ca is wide enough to take in part of the neighbours' states, so its weight at the Fermi level can be too high."], "values": {"filled_shells": {"Al 3p": {"electrons_per_atom": 3.1, "centre_eV": -1.37, "lower_mark_eV": -3.4, "upper_mark_eV": -0.4}}, "states_at_the_fermi_level_per_eV_per_atom": 0.58, "mean_states_per_eV_per_atom_in_ranges_from_the_fermi_level": {"−1.5 to 0 eV": 0.62, "−0.3 to 0 eV": 0.57, "0 to 0.3 eV": 0.6, "0 to 1.5 eV": 0.52}, "shares_at_the_fermi_level_percent": {"Ca 3d": 46, "Al 3p": 24, "the rest": 30}, "states_at_the_fermi_level_per_eV_per_atom_of_its_element": {"Ca 3d": 0.53, "Al 3p": 0.56}}, "structure": {"cell": {"a": 3.8, "c": 7.817}, "sites": [["Ca", "2g", 0, 0, 0.2691], ["Mg", "1c", 0.5, 0.5, 0], ["Al", "1d", 0.5, 0.5, 0.5]], "relaxed_in": "r²SCAN", "starting_structure": "a calculated one from the Alexandria database"}, "ground_state": {"method": "r²SCAN", "program": "our DFT code", "energy_above_hull_meV_per_atom": 51, "magnetic_order": "none"}, "notes_on_the_results": {"notes": ["Within 1.5 eV of the Fermi level the density of states, per eV and atom and averaged over about 0.1 eV, is highest (0.76) at −0.90 eV. Within 1.5 eV of the Fermi level it is lowest (0.44) at +0.65 eV.", "The remaining notes are on the crystal's structure and ground state.", "Another structure of this formula, one built by analogy with a form of Ca₂MgIn, in space group Fm-3m, lies 15 meV per atom below the crystal."]}, "run_times": {"this_property": ["Our DFT code, r²SCAN single point with density of states, 2 runs (4 atoms, 405 k-points, 2,601-point k-mesh for the density of states): 15 to 16 s each on 4 vCPUs (AMD EPYC).", "Of these, the runs added for the analysis of the shells (methods run: r²SCAN) used 60 vCPU-seconds.", "Of these, the runs added for the analysis of the Fermi level (methods run: r²SCAN) used 64 vCPU-seconds.", "A calculation may also rest on runs that weren't added for it."]}}